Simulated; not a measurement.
{"formula": "Tl2TiS4", "space_group": "Pbca", "property": "refractive index and optical absorption", "method": {"name": "r²SCAN+rVV10 by independent particles, moved to HSE06's gap, without excitons, local fields, phonons or spin–orbit coupling", "program": "dft", "known_error": "In our tests on 54 crystals with direct gaps over 1.2 eV, it missed the refractive index measured below the gap by 3% on average, while Abbe numbers were about a quarter too high, and absorption near the edge was often only half the measured."}, "notes": ["If p, d or f levels of Tl form a band edge, spin–orbit coupling mixes them, which can brighten a weak or forbidden transition, though not one that parity forbids, and can shrink the spread between polarisations.", "The onsets share the error of HSE06's gap. In our tests on 150 semiconductors to which it gave 1 to 4 eV, HSE06 missed the measured gap by 0.3 eV on average, and was up to about 1 eV too narrow in ionic ones.", "Coordinates of k are in the reciprocal axes of the conventional cell.", "The remaining notes are on the crystal's structure and ground state.", "The gap in r²SCAN+rVV10 is typically 20 to 30% too narrow, by our tests."], "structure": {"cell": {"a": 6.404, "b": 21.971, "c": 9.49}, "sites": [["Tl", "8c", 0.0649, 0.196, 0.07], ["Tl", "8c", 0.1746, 0.5401, 0.3547], ["Ti", "8c", 0.0274, 0.1294, 0.677], ["S", "8c", 0.0554, 0.1622, 0.427], ["S", "8c", 0.1161, 0.5833, 0.0342], ["S", "8c", 0.1586, 0.5638, 0.6734], ["S", "8c", 0.2366, 0.7026, 0.7765]], "relaxed_in": "r²SCAN+rVV10", "starting_structure": "a calculated one from the Materials Project"}, "values": {"refractive_index_at_long_wavelengths": 2.95, "electronic_permittivity": 8.68, "refractive_index_at_589_nm": 3.79, "refractive_index_at_589_nm_by_polarisation": {"along a": 4.4, "along b": 3.56, "along c": 3.41}, "birefringence_at_long_wavelengths": 0.188, "birefringence_at_589_nm": 0.995, "abbe_number": null, "onset_of_direct_absorption_at_1_per_μm_eV": 2.05, "onset_above_band_gap_eV": 0.02, "onset_of_direct_absorption_at_10_per_μm_eV": 2.23, "direct_absorption_at_589_nm_per_μm": 4.4, "efficiency_of_an_ideal_solar_cell_0.5_μm_thick_by_direct_absorption_percent": 21.3}, "ground_state": {"method": "r²SCAN+rVV10", "program": "dft", "energy_above_hull_meV_per_atom": 0, "magnetic_order": "none"}, "notes_on_the_results": {"notes": ["Every transition is moved up by 0.60 eV, which makes the least direct gap 2.05 eV, as in HSE06. That is also its band gap, to within 0.02 eV.", "The transition across r²SCAN+rVV10's least direct gap, at a point near k = (0, 0.23, 0), is weak: its Kane energy 2|p|²/m is 0.34 eV, as a mean over polarisations (0.98 along a, 0.03 along b and 0.00 along c). That is summed over the 2 transitions within about 0.03 eV of the lowest. The first transition at that point whose mean Kane energy is 1 eV or more lies 0.99 eV higher.", "Some polarisation reaches 1 per μm at 2.05 eV, and at 2.21 eV all of them do, a spread of 0.15 eV. By axis, it is first reached at 2.05 eV along a, 2.12 eV along b and 2.21 eV along c.", "Up to 9 eV, the mean ε₂, smoothed by 0.1 eV, has a peak of 10 at 5.0 eV.", "Light of 589 nm lies above the direct gap, so the index there is the real part of a complex one, which we haven't tested and which can change fast with the wavelength. The mean index doesn't rise from 656 nm to 486, where it is 3.42 and 3.36, so it has no Abbe number.", "The mean indices, the absorption, its onsets and the efficiency are from n and k averaged over the three principal polarisations, whose permittivities are the eigenvalues of the complex tensor. The electronic permittivity is the mean of those eigenvalues in the static limit, and so needn't be the mean index squared. At 589 nm the three polarisations have indices of 3.41, 3.56 and 4.40, and coefficients 4πk/λ of 0.22, 0.77 and 12 per μm. Where the polarisations differ much, a real film or powder can be far from their mean, depending on its grains' size and orientation.", "Sunlight (AM1.5G) offers 13.8 mA/cm² above the band gap of 2.03 eV, of which a film 500 nm thick on a mirror, with no reflection at its front, absorbs 13.3. With only the radiative loss of a perfect absorber with that gap, a film's efficiency would be 21.3%."]}, "run_times": {"this_property": ["HSE06 single point with band energies (56 atoms, 6 k-points, bands at 8 k-points): 2.0 min on 32 vCPUs (Intel Xeon).", "r²SCAN+rVV10 single point with independent-particle optics (56 atoms, 12 k-points, 6-point k-mesh for the optics, 532 bands, k·p interpolation between the k-points): 1.7 min on 16 vCPUs (Intel Xeon).", "r²SCAN+rVV10 single point with independent-particle optics (56 atoms, 12 k-points, 1 k-point for the optics, 121 empty bands): 95 s on 16 vCPUs (Intel Xeon).", "Together these used 2.0 vCPU-hours."]}}